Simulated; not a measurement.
{"formula": "Fe5Te4", "space_group": "C2/m", "property": "magnetic ground state among collinear orders", "method": {"name": "r²SCAN", "program": "dft", "known_error": "On metals of V to Ni other than oxides and halides in our tests, it told rightly whether a magnet has a net moment or is an antiferromagnet in 82 of 96, made strong magnets' net moments 14% too large on average, and gave moments to 13 of 22 that have no magnetic order. Its competing phases and elements may have used any of our builds. Put on one zero, their energies agreed within 0.13 meV per atom in nine of ten, but about one magnetic run in fifty ended in another state."}, "notes": ["The moments are spins alone, and a site's is that within a sphere whose radius is about 0.4 of its atom's shortest bond.", "A label such as Fe1 counts that element's sites, in the structure's order.", "The values with spin–orbit coupling rest on a further run, with no atom moved and the spins started along c. All the others leave it out.", "Plain r²SCAN's moments in the antiferromagnetic metals that we tested were about right where the measured ones are large, but 1 to 2 μB too high where those are about 2 μB or less. Plain r²SCAN also gives moments, small or large, to many metals that have no magnetic order.", "r²SCAN puts the magnetic metals Cr, Fe and Co too low in energy beside many of their compounds, so this crystal's energy above the hull may be too high."], "caution": "Some of these results are doubtful; see the notes after them.", "values": {"magnetic_order": "antiferromagnetic", "kind_of_order_is_decided_in_this_method": true, "net_moment_μB_per_formula_unit": 0.0, "site_moments_μB": {"Fe1": [2.72, -2.72], "Fe2": [2.91, -2.91], "Fe3": [2.96, -2.96]}, "with_spin_orbit": {"sizes_of_spin_moments_μB": {"Fe": {"from": 2.73, "to": 2.96}}}, "without_it_on_the_same_k_points": {"sizes_of_spin_moments_μB": {"Fe": {"from": 2.72, "to": 2.96}}}, "list_of_orders": [{"order": "the ground state's order (spins opposed in none of the Fe2–Fe3 pairs at 2.43 Å, none of the Fe1–Fe3 pairs at 2.55 Å, all of the Fe2–Fe2 pairs at 3.92 Å, all of the Fe3–Fe3 pairs at 4.22 Å, all of the Fe1–Fe2 pairs at 5.03 Å, all of the Fe2–Fe3 pairs at 5.12 Å and all of the Fe1–Fe3 pairs at 5.12 Å)", "energy_meV_per_magnetic_atom": -6.4}, {"order": "spins opposed in none of the Fe2–Fe3 pairs at 2.43 Å, none of the Fe1–Fe3 pairs at 2.55 Å, all of the Fe2–Fe2 pairs at 3.92 Å, none of the Fe3–Fe3 pairs at 4.22 Å, all of the Fe1–Fe2 pairs at 5.03 Å, all of the Fe2–Fe3 pairs at 5.12 Å and none of the Fe1–Fe3 pairs at 5.12 Å", "energy_meV_per_magnetic_atom": -2.4}, {"order": "parallel spins", "energy_meV_per_magnetic_atom": 0}, {"order": "spins opposed in all of the Fe2–Fe3 pairs at 2.43 Å, none of the Fe1–Fe3 pairs at 2.55 Å, none of the Fe2–Fe2 pairs at 3.92 Å, all of the Fe3–Fe3 pairs at 4.22 Å, all of the Fe1–Fe2 pairs at 5.03 Å, all of the Fe2–Fe3 pairs at 5.12 Å and all of the Fe1–Fe3 pairs at 5.12 Å", "energy_meV_per_magnetic_atom": 291}]}, "structure": {"cell": {"a": 13.273, "b": 4.034, "c": 9.403, "beta": 133.79}, "sites": [["Fe", "2a", 0, 0, 0], ["Fe", "4i", 0.337, 0, 0.7409], ["Fe", "4i", 0.4136, 0, 0.0614], ["Te", "4i", 0.0718, 0, 0.3491], ["Te", "4i", 0.2739, 0, 0.1992]], "relaxed_in": "r²SCAN", "starting_structure": "a calculated one from the Alexandria database"}, "ground_state": {"method": "r²SCAN", "program": "dft", "energy_above_hull_meV_per_atom": 51}, "notes_on_the_results": {"notes": ["By their coarse meshes of k-points, the list's energies can be several meV off.", "Spins are parallel out to 3.64 Å, and opposed in all of the Fe2–Fe2 pairs at 3.93 Å and in none of the Fe1–Fe1 pairs at 4.03 Å. The spins form (1 0 −1) layers 1.1 to 2.4 Å apart, three up and three down.", "This is the lowest state found from 33 collinear starts. The list's distances and energies, per Fe, are from rougher runs with fewer k-points, on the structure relaxed from parallel spins. With the two compared states relaxed and with the full k-points, this state lies 8.0 meV per Fe below parallel spins. The list leaves out further states, from +0.3 up."]}}